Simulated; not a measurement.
{"formula": "Ti5Mn", "space_group": "P4/mmm", "property": "a calculation that gave no result", "of": {"calculation": "magnetocrystalline anisotropy", "settings": {"functional": "r2SCAN", "self-consistent": false}}, "method": {"name": "magnetocrystalline anisotropy, for the crystal as relaxed in r²SCAN", "program": "dft"}, "notes": ["The remaining notes are on the crystal's structure and ground state.", "r²SCAN can give a metal moments that are too large, or that the real one lacks, and can choose the wrong order."], "structure": {"cell": {"a": 3.001, "c": 10.712}, "sites": [["Ti", "1a", 0, 0, 0], ["Ti", "2g", 0, 0, 0.3678], ["Ti", "2h", 0.5, 0.5, 0.1805], ["Mn", "1d", 0.5, 0.5, 0.5]], "relaxed_in": "r²SCAN", "starting_structure": "a calculated one from the Alexandria database"}, "ground_state": {"method": "r²SCAN", "program": "dft", "energy_above_hull_meV_per_atom": 62, "magnetic_order": "antiferromagnetic"}, "notes_on_the_results": {"notes": ["The anisotropy is not settled, since the spins' response to spin–orbit coupling could not be solved."]}, "run_times": {"this_calculation": ["r²SCAN single point with force-theorem magnetic anisotropy, stopped by an error, 2 runs (12 atoms, 243 k-points, spin-polarised): 34 to 61 s each on 16 vCPUs (AMD EPYC)."]}}